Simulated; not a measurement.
{"material": "amorphous SiO₂/largely crystalline HfO₂ with an oxide layer of 75% Ac and 25% Gd", "family": "dipole layers between amorphous silica and largely crystalline hafnia", "design": {"dopant": "Gd", "codopant": "Ac", "share": 75}, "added_cations_1e14_per_cm2": {"Ac": 5.44, "Gd": 1.81}, "method": "Learned potentials made this structure. NEP89 quenched the two films, and PET-MAD relaxed them, and then, with every mass set to 25 u, melted the middle of the stack at 5000 K, held it at 3200 K for 4.5 ps, cooled it to 1400 K in 9 ps and then to 100 K, and relaxed it. r²SCAN in VASP at 420 eV (PAW, Γ point, dipole correction) then relaxed it for up to 12 steps, towards 0.12 eV/Å. Atoms tagged 0 stayed where the potentials put them, and those tagged 2 moved as one body. A threshold shift is the vacuum step of a blank, which is the same stack with a layer of HfO₂, less this stack's. The learned potential is poor for open 4f shells, so it melted Y in place of Gd, and only the DFT relaxation tells the two apart. There Gd is trivalent, with its 4f electrons held in the core, so their levels are left out of the gap. Our DFT code has no PAW file of Eu, Gd or Yb with 4f in the core, so VASP calculated these cells. The undoped ones are our DFT code's.", "check_against_measurements": "This method missed its check: for six elements, differences between mean shifts were 0.32 V off, where 0.25 was allowed and predicting no change gives 0.44. That supports a large change's direction, and not its size. The other quantities are unchecked. No measured shift was compared for Ac. Measured with Gd alone, in other stacks: about −0.35 V from a cap of unknown dose, though +0.11 V without the gate's silicon overlayer (Caraveo-Frescas et al., Applied Physics Letters, 2012).", "limits": "There is no silicon channel, gate metal or fixed charge, and the layer was put at the interface by hand. The potentials have no explicit long-range electrostatics. PET-MAD's energies favour large dipoles more than r²SCAN's do, so it probably exaggerates differences between layers. The slab's free faces can set its gap. The melt's height is fixed by an assumed volume for each oxide, which the added thickness mostly repeats.", "note": "This is one small glass. Its step scatters from glass to glass by 0.6 to 1.2 V, depending on the layer, so only the mean of many is a prediction. A state's shares are of its weight inside VASP's PAW spheres, and another division would give other shares.", "zero_of_the_shifts": "The blank only adds HfO₂ to HfO₂, which should shift nothing, yet its vacuum step lies 0.26 ± 0.05 V from that of the stack with no layer, for an unknown cause. So the zero of these shifts is unsure by about that much, and those from the blank were mostly more negative than the measured ones.", "threshold_shift_of_all_cells_V": {"mean": -0.62, "standard_error": 0.065, "cells": 128, "mean_from_the_stack_with_no_layer": -0.355}, "r2SCAN": {"vacuum_step_hafnia_less_silica_eV": -0.726, "slab_gap_eV": 3.984, "highest_filled_state_shares": {"O": 0.9, "Si": 0.0, "Hf": 0.01, "Ac": 0.06, "Gd": 0.02}, "lowest_empty_state_shares": {"O": 0.14, "Si": 0.0, "Hf": 0.86, "Ac": 0.0, "Gd": 0.0}, "threshold_shift_V": -0.697, "largest_force_left_eV_per_angstrom": 0.12, "dopants": {"Ac": {"effective_coordination_number": 5.15, "oxygen_bond_angstrom": 2.495, "share_of_its_oxygens_on_Si": 0.48, "share_of_its_oxygens_on_Hf": 0.43}, "Gd": {"effective_coordination_number": 4.72, "oxygen_bond_angstrom": 2.238, "share_of_its_oxygens_on_Si": 0.6, "share_of_its_oxygens_on_Hf": 0.3}}, "Si_O_Si_bridges": 41, "oxygens_on_one_Si": 14, "O_O_bonds": 0}, "structure_from_the_learned_potentials": {"cell_angstrom": [10.5, 10.5, 30.0], "elements": "O O Si O O O O O O Si Si O Si Si Si O O O Si O O O Si O O O Si Si O O Si O O O Si O Si O O Si O O O O O Si O Si O Si Si O O Si Si Si O O O O O Si O O O O Si Si O O O O Hf Hf O Hf O O Hf O Hf O O Hf Hf O Hf O Hf O O O O O O Hf O O O O O Hf O Hf O O Hf Hf O O Hf O O O O O O O O O Hf O O O O Hf O O Hf Hf Hf O O Hf O Hf Hf O O O O O Hf O Ac Ac O O O Ac O O Ac Ac O O O Gd O O O O Ac Gd", "tags": "10000100011111010100010000011110100100011101110110011100100100010010101011121212111122212122221111112211112121212221212212112212111122222222112211111111111111111111", "positions_angstrom": [[5.347, 4.307, 10.321], [2.27, 1.735, 8.527], [4.449, 5.534, 6.329], [8.019, 7.15, 5.336], [8.524, 3.012, 6.561], [0.385, 4.668, 10.646], [5.318, 6.712, 5.588], [0.569, 9.319, 8.776], [6.514, 10.289, 7.827], [2.986, 0.819, 9.702], [3.062, 7.286, 12.066], [5.738, 8.706, 9.793], [9.412, 9.808, 14.981], [0.237, 3.844, 14.059], [6.81, 8.898, 8.644], [9.477, 0.505, 16.124], [5.598, 1.404, 5.964], [8.326, 9.132, 9.348], [6.651, 0.181, 6.228], [6.735, 7.722, 7.534], [9.37, 0.597, 7.98], [8.333, 8.668, 15.466], [8.494, 4.187, 7.674], [1.124, 5.967, 8.452], [9.398, 8.479, 7.027], [2.342, 7.92, 7.305], [1.857, 1.486, 6.939], [9.702, 3.581, 10.327], [4.458, 0.61, 10.457], [2.857, 4.681, 10.018], [6.441, 4.886, 14.66], [7.057, 4.287, 8.374], [0.291, 2.888, 15.384], [2.818, 5.676, 6.235], [5.484, 4.293, 8.718], [7.297, 2.242, 12.422], [4.62, 2.615, 6.461], [8.17, 0.663, 5.792], [8.886, 5.684, 7.257], [5.041, 9.635, 10.938], [4.091, 5.98, 11.971], [3.978, 8.628, 11.648], [1.88, 10.378, 6.707], [1.128, 3.041, 12.905], [9.725, 2.058, 10.851], [1.523, 5.609, 9.999], [4.791, 5.529, 7.924], [3.995, 4.581, 11.166], [2.926, 1.19, 13.434], [1.972, 9.331, 7.94], [1.638, 6.504, 6.985], [8.399, 4.27, 11.055], [8.748, 10.236, 13.523], [7.909, 3.752, 12.503], [9.27, 1.555, 6.657], [6.573, 7.714, 5.914], [1.905, 6.929, 10.914], [0.367, 1.914, 6.38], [4.869, 4.063, 5.729], [6.732, 3.339, 15.203], [4.868, 2.918, 8.063], [9.285, 6.987, 6.375], [3.149, 9.836, 8.932], [6.712, 4.728, 13.039], [9.59, 3.572, 8.702], [6.321, 9.27, 5.442], [2.385, 2.219, 12.322], [9.541, 9.507, 8.283], [2.098, 1.369, 10.958], [3.066, 2.214, 6.142], [3.665, 3.274, 12.099], [0.346, 6.641, 5.984], [4.746, 2.221, 20.474], [8.196, 2.061, 20.528], [9.913, 8.624, 20.502], [3.041, 0.599, 23.126], [8.005, 0.913, 18.895], [8.29, 9.691, 22.648], [4.897, 7.431, 20.671], [6.539, 7.286, 24.661], [3.151, 10.221, 18.832], [6.51, 0.816, 21.009], [3.991, 2.314, 15.94], [6.455, 10.017, 19.402], [10.04, 5.847, 23.138], [3.036, 4.473, 24.611], [8.294, 3.182, 24.234], [2.565, 9.724, 17.044], [4.792, 8.434, 24.232], [6.58, 8.64, 20.91], [1.292, 6.963, 22.845], [4.789, 1.718, 22.841], [4.791, 6.965, 22.843], [3.038, 9.723, 24.594], [1.316, 6.298, 19.131], [8.248, 7.542, 20.583], [1.918, 8.988, 19.74], [3.101, 0.859, 20.92], [0.66, 5.342, 14.359], [9.979, 6.123, 20.998], [10.039, 7.285, 24.66], [3.041, 5.846, 23.138], [3.004, 4.973, 17.314], [1.449, 2.114, 20.486], [1.566, 1.128, 18.743], [10.075, 1.358, 20.939], [6.54, 5.849, 23.135], [4.628, 3.976, 16.741], [10.044, 2.033, 24.654], [3.029, 6.473, 21.027], [8.291, 8.437, 24.233], [4.812, 6.057, 19.231], [8.296, 4.441, 22.655], [1.295, 1.717, 22.836], [1.286, 9.689, 22.647], [10.284, 7.796, 17.24], [6.543, 9.729, 24.604], [6.538, 6.153, 21.046], [4.796, 9.69, 22.648], [10.045, 4.475, 24.612], [10.076, 5.106, 19.075], [3.041, 2.029, 24.661], [6.5, 3.282, 20.682], [4.689, 3.578, 18.854], [4.786, 4.439, 22.655], [4.79, 3.182, 24.236], [8.682, 3.563, 19.287], [6.541, 4.476, 24.606], [2.946, 4.961, 19.331], [6.491, 4.814, 19.368], [1.134, 7.522, 20.732], [4.915, 0.89, 18.918], [8.289, 6.966, 22.843], [10.042, 0.598, 23.128], [6.54, 2.035, 24.657], [1.291, 8.433, 24.232], [6.54, 0.6, 23.129], [3.043, 7.283, 24.664], [10.04, 9.727, 24.603], [8.292, 1.717, 22.841], [9.658, 5.06, 17.15], [3.082, 3.401, 20.728], [1.293, 3.182, 24.234], [1.291, 4.438, 22.653], [8.67, 2.894, 16.661], [5.322, 1.599, 13.923], [4.693, 8.856, 19.243], [6.273, 10.024, 11.938], [7.298, 6.178, 15.108], [10.129, 9.832, 18.389], [8.169, 6.154, 19.099], [9.149, 3.744, 13.575], [1.528, 7.099, 15.648], [6.526, 8.374, 13.905], [5.541, 10.042, 14.854], [0.455, 9.334, 14.843], [1.031, 3.754, 19.367], [8.342, 6.944, 16.953], [4.896, 5.132, 15.069], [2.602, 7.523, 13.553], [6.602, 4.582, 17.412], [7.822, 8.673, 18.665], [1.851, 0.959, 15.596], [8.371, 0.597, 11.609]]}, "structure_after_r2SCAN": {"cell_angstrom": [10.5, 10.5, 30.0], "elements": "O O Si O O O O O O Si Si O Si Si Si O O O Si O O O Si O O O Si Si O O Si O O O Si O Si O O Si O O O O O Si O Si O Si Si O O Si Si Si O O O O O Si O O O O Si Si O O O O Hf Hf O Hf O O Hf O Hf O O Hf Hf O Hf O Hf O O O O O O Hf O O O O O Hf O Hf O O Hf Hf O O Hf O O O O O O O O O Hf O O O O Hf O O Hf Hf Hf O O Hf O Hf Hf O O O O O Hf O Ac Ac O O O Ac O O Ac Ac O O O Gd O O O O Ac Gd", "tags": "10000100011111010100010000011110100100011101110110011100100100010010101011121212111122212122221111112211112121212221212212112212111122222222112211111111111111111111", "positions_angstrom": [[5.326, 4.28, 10.31], [2.27, 1.735, 8.527], [4.449, 5.534, 6.329], [8.019, 7.15, 5.336], [8.524, 3.012, 6.561], [0.322, 4.719, 10.63], [5.318, 6.712, 5.588], [0.569, 9.319, 8.776], [6.514, 10.289, 7.827], [2.993, 0.818, 9.712], [3.065, 7.282, 12.035], [5.713, 8.677, 9.756], [9.432, 9.535, 14.965], [0.182, 3.722, 14.054], [6.81, 8.898, 8.644], [9.437, 0.173, 16.173], [5.598, 1.404, 5.964], [8.325, 9.122, 9.337], [6.651, 0.181, 6.228], [6.735, 7.722, 7.534], [9.37, 0.597, 7.98], [8.427, 8.307, 15.367], [8.494, 4.187, 7.674], [1.124, 5.967, 8.452], [9.398, 8.479, 7.027], [2.342, 7.92, 7.305], [1.857, 1.486, 6.939], [9.681, 3.579, 10.339], [4.481, 0.598, 10.438], [2.824, 4.659, 10.018], [6.264, 4.621, 14.641], [7.057, 4.287, 8.374], [0.193, 2.608, 15.247], [2.818, 5.676, 6.235], [5.484, 4.293, 8.718], [7.28, 2.161, 12.377], [4.62, 2.615, 6.461], [8.17, 0.663, 5.792], [8.886, 5.684, 7.257], [5.043, 9.612, 10.919], [4.101, 5.983, 11.915], [3.935, 8.637, 11.586], [1.88, 10.378, 6.707], [1.087, 3.073, 12.824], [9.737, 2.052, 10.836], [1.507, 5.606, 10.004], [4.791, 5.529, 7.924], [3.975, 4.555, 11.164], [2.833, 1.178, 13.466], [1.972, 9.331, 7.94], [1.638, 6.504, 6.985], [8.353, 4.24, 11.054], [8.783, 10.067, 13.533], [7.845, 3.686, 12.495], [9.27, 1.555, 6.657], [6.573, 7.714, 5.914], [1.895, 6.935, 10.892], [0.367, 1.914, 6.38], [4.869, 4.063, 5.729], [6.702, 3.075, 15.039], [4.868, 2.918, 8.063], [9.285, 6.987, 6.375], [3.149, 9.836, 8.932], [6.615, 4.646, 13.015], [9.59, 3.572, 8.702], [6.321, 9.27, 5.442], [2.352, 2.216, 12.342], [9.541, 9.507, 8.283], [2.114, 1.357, 10.961], [3.066, 2.214, 6.142], [3.64, 3.256, 12.095], [0.346, 6.641, 5.984], [4.628, 1.684, 20.455], [8.065, 1.531, 20.515], [9.806, 8.068, 20.503], [2.918, 0.071, 23.086], [7.855, 0.384, 18.925], [8.167, 9.162, 22.608], [4.786, 6.869, 20.624], [6.416, 6.757, 24.621], [3.057, 9.678, 18.798], [6.385, 0.269, 21.009], [4.018, 1.85, 16.004], [6.331, 9.479, 19.408], [9.917, 5.318, 23.098], [2.913, 3.944, 24.571], [8.171, 2.654, 24.194], [2.552, 9.249, 16.991], [4.668, 7.905, 24.192], [6.453, 8.083, 20.895], [1.168, 6.434, 22.805], [4.666, 1.189, 22.801], [4.668, 6.436, 22.803], [2.915, 9.195, 24.554], [1.185, 5.745, 19.135], [8.131, 7.017, 20.557], [1.817, 8.452, 19.705], [2.989, 0.319, 20.925], [0.623, 5.188, 14.457], [9.852, 5.585, 20.992], [9.916, 6.756, 24.62], [2.917, 5.318, 23.098], [2.868, 4.414, 17.375], [1.349, 1.578, 20.48], [1.531, 0.636, 18.73], [9.958, 0.818, 20.904], [6.416, 5.321, 23.095], [4.529, 3.535, 16.776], [9.921, 1.504, 24.614], [2.919, 5.932, 21.006], [8.167, 7.908, 24.192], [4.717, 5.512, 19.203], [8.172, 3.913, 22.615], [1.171, 1.188, 22.796], [1.163, 9.16, 22.607], [10.261, 7.447, 17.252], [6.42, 9.2, 24.564], [6.424, 5.6, 21.028], [4.673, 9.161, 22.608], [9.922, 3.946, 24.572], [9.947, 4.577, 19.085], [2.917, 1.501, 24.621], [6.377, 2.727, 20.684], [4.575, 3.054, 18.897], [4.663, 3.91, 22.615], [4.667, 2.654, 24.196], [8.54, 3.059, 19.315], [6.418, 3.947, 24.566], [2.808, 4.408, 19.346], [6.413, 4.255, 19.368], [1.015, 6.996, 20.682], [4.805, 0.351, 18.924], [8.166, 6.437, 22.803], [9.919, 0.069, 23.088], [6.417, 1.507, 24.617], [1.168, 7.904, 24.192], [6.417, 0.071, 23.089], [2.92, 6.754, 24.624], [9.917, 9.198, 24.563], [8.169, 1.188, 22.801], [9.539, 4.613, 17.184], [2.959, 2.847, 20.737], [1.17, 2.653, 24.194], [1.168, 3.909, 22.612], [8.53, 2.516, 16.539], [5.286, 1.301, 13.869], [4.579, 8.317, 19.244], [6.285, 9.957, 11.907], [7.015, 5.939, 15.2], [10.01, 9.443, 18.432], [8.051, 5.637, 19.094], [9.092, 3.716, 13.551], [1.62, 6.971, 15.674], [6.627, 8.102, 13.798], [5.65, 9.762, 14.795], [0.495, 9.14, 14.827], [0.89, 3.213, 19.408], [8.321, 6.572, 16.939], [4.704, 4.671, 15.08], [2.643, 7.478, 13.532], [6.479, 4.0, 17.42], [7.725, 8.166, 18.681], [1.781, 0.706, 15.649], [8.42, 0.518, 11.64]]}, "run_times": ["melt and quench of 2 cells with the learned potential PET-MAD, 64 runs (164 atoms): 2,941 to 5,178 s each on 4 vCPUs (AMD EPYC, Intel Xeon).", "r²SCAN relaxation in VASP, 128 runs (164 atoms): 1,108 to 4,688 s each on 16 vCPUs (AMD EPYC, Intel Xeon).", "HSE06 single point in VASP, 4 runs (164 atoms): 1,620 to 2,258 s each on 16 vCPUs (AMD EPYC, Intel Xeon)."]}